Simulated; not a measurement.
{"formula": "Hg6TiAs4Cl7", "space_group": "Pa-3", "property": "Bader charges", "method": {"name": "r²SCAN+rVV10, with Bader's analysis of the density", "program": "our DFT code", "known_error": "In our tests on over 100 crystals, our DFT code's and VASP's mean charges of an element differed by 0.01 e in the median, and by about 0.3 e at most, in perchlorates, where our DFT code's match a calculation with all the electrons."}, "notes": ["Sites are numbered by element in the order of the structure's list, and are given only where an element's atoms differ by 0.05 e or more.", "A Bader charge is not an oxidation state: in a salt it's usually smaller, and in an alloy it also counts how the atoms share the space.", "Our own script averages the atoms' charges, and gives any maximum of the density on a bond between two like atoms of a non-metal or metalloid to those atoms.", "The values leave out spin–orbit coupling.", "The remaining notes are on the crystal's structure and ground state.", "Without a U, the gap in r²SCAN+rVV10 of a compound with moments on an open d shell can be several times too narrow.", "r²SCAN+rVV10 can choose the wrong magnetic order, or give one to a crystal that really has none."], "caution": "The crystal's structure or ground state is in some doubt; see the notes after the results.", "values": {"mean_charges_e": {"Hg": 0.41, "Ti": 1.89, "As": 0.08, "Cl": -0.67}, "charges_of_unlike_sites_e": {"As1": 0.04, "As2": 0.12}, "mean_basin_volumes_Å3": {"Hg": 25.7, "Ti": 9.5, "As": 21.4, "Cl": 27.7}}, "structure": {"cell": {"a": 12.104}, "sites": [["Hg", "24d", 0.0474, 0.1847, 0.6984], ["Ti", "4a", 0, 0, 0], ["As", "8c", 0.2341, 0.2341, 0.2341], ["As", "8c", 0.3492, 0.3492, 0.3492], ["Cl", "4b", 0.5, 0.5, 0.5], ["Cl", "24d", 0.04, 0.5478, 0.3089]], "relaxed_in": "r²SCAN+rVV10", "starting_structure": "a calculated one from the Materials Project"}, "ground_state": {"method": "r²SCAN+rVV10", "program": "our DFT code", "energy_above_hull_meV_per_atom": 0, "magnetic_order": "antiferromagnetic"}, "notes_on_the_results": {"notes": ["The remaining notes are on the crystal's structure and ground state.", "In its magnetic order, a distortion shifts atoms by up to 0.02 Å, which is averaged out in the structure that is given.", "The ground state's band edges weren't searched for again with spin–orbit coupling, so its gap with that may be too wide."]}, "run_times": {"this_property": ["Our DFT code, r²SCAN+rVV10 single point with Bader charges (72 atoms, 32 k-points, spin-polarised): 28 min on 16 vCPUs (Intel Xeon)."]}}